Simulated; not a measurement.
{"material": "amorphous Ta₇₈Y₂₂ oxide", "nominal_atomic_percent": {"O": 69.51, "Ta": 23.78, "Y": 6.71}, "how_its_cells_were_made": "The learned potential PET-MAD-S 1.6 cooled 6 melts of about 98 atoms (starting temperature 4200 to 4400 K) at 93 to 97 K/ps, with its pressure corrected to DFT's, to 45% of their starting temperature, and then to 300 K in a few ps. VASP, in r²SCAN+rVV10 without spin, then relaxed each glass's atoms and volume at 0 K. Springs kept the hot anions from pairing. So fast a quench leaves more disorder than a real glass has, and the composition may really crystallise or unmix.", "cell": "Number 2 of 6. One cell's values scatter about the glass's.", "atoms_in_the_cell": {"O": 69, "Ta": 24, "Y": 6}, "structure": {"method": "A learned potential's quench, last relaxed in r²SCAN+rVV10 by our DFT code.", "cubic_cell_side_angstrom": 10.788, "positions_angstrom": {"O": [[1.15, 2.63, 10.4], [8.2, 0.21, 1.86], [9.48, 2.16, 10.49], [7.94, 5.53, 4.7], [8.69, 3.24, 4.36], [5.46, 4.55, 9.64], [3.82, 9.0, 0.41], [0.53, 0.86, 8.77], [6.46, 6.9, 8.57], [2.89, 7.16, 2.32], [10.6, 4.92, 3.85], [7.69, 0.86, 4.35], [0.72, 2.03, 6.65], [2.51, 9.79, 2.57], [9.57, 4.19, 6.45], [0.49, 10.2, 5.56], [9.21, 3.2, 2.01], [3.16, 1.63, 7.88], [10.36, 1.53, 4.42], [2.99, 3.9, 9.09], [6.95, 4.84, 2.37], [7.6, 7.75, 3.04], [5.16, 9.23, 9.11], [1.61, 3.0, 4.1], [9.01, 5.39, 8.62], [3.33, 1.41, 2.57], [1.44, 7.95, 4.32], [3.56, 6.74, 10.3], [6.53, 5.34, 6.77], [4.07, 4.71, 6.48], [6.29, 7.65, 5.75], [9.43, 6.97, 6.45], [4.83, 5.53, 1.2], [9.6, 5.77, 1.57], [7.7, 4.71, 10.67], [3.21, 9.74, 7.65], [8.7, 8.0, 9.85], [0.36, 4.08, 8.49], [3.81, 7.16, 7.82], [8.43, 9.35, 5.39], [6.38, 7.84, 0.46], [1.29, 4.52, 6.1], [0.28, 6.59, 9.1], [3.85, 7.01, 5.05], [3.18, 10.03, 5.03], [1.96, 0.4, 0.25], [3.56, 1.8, 5.37], [8.78, 0.98, 6.89], [1.62, 5.05, 0.77], [10.71, 7.99, 0.88], [4.98, 8.32, 2.94], [6.67, 2.36, 10.44], [5.67, 0.81, 7.46], [6.26, 2.84, 5.37], [4.26, 3.28, 0.62], [7.28, 10.13, 10.5], [4.76, 0.74, 10.57], [1.09, 7.06, 6.71], [7.39, 9.55, 7.66], [6.59, 2.37, 2.07], [10.4, 9.27, 7.72], [10.03, 10.12, 10.47], [5.44, 0.0, 2.08], [5.54, 10.62, 5.28], [4.21, 3.9, 3.79], [7.29, 3.37, 7.89], [9.89, 7.66, 4.1], [1.67, 8.93, 9.57], [10.68, 0.9, 2.08]], "Ta": [[3.26, 8.44, 3.84], [7.94, 7.52, 4.8], [4.7, 7.49, 1.27], [3.28, 4.83, 10.76], [3.45, 8.46, 9.19], [4.02, 0.25, 6.62], [3.48, 0.1, 1.21], [10.52, 0.31, 7.11], [3.14, 3.67, 5.17], [7.28, 10.73, 6.09], [4.88, 6.48, 6.49], [0.03, 0.98, 0.13], [7.56, 3.91, 6.01], [0.05, 8.24, 5.7], [8.97, 1.55, 3.04], [6.15, 3.97, 0.86], [10.67, 5.68, 7.4], [10.75, 3.4, 5.06], [6.53, 0.77, 0.72], [6.95, 8.65, 9.21], [8.74, 4.83, 2.95], [10.67, 8.33, 9.82], [1.55, 2.61, 8.54], [7.15, 5.11, 8.81]], "Y": [[5.3, 1.61, 3.73], [10.08, 4.3, 10.57], [0.75, 6.63, 2.47], [8.43, 8.75, 1.25], [5.0, 2.41, 8.97], [1.66, 0.69, 3.86]]}}, "density": {"method": "The volume that VASP's r²SCAN+rVV10 gave after the learned potential's quench.", "known_error": "It was 4% from the measured density (root mean square) in 45 oxide glasses and dense films.", "g_per_cm3": 7.91}, "thermal_conductivity": {"method": "Calculated by the harmonic theory of Allen and Feldman, in r²SCAN+rVV10 without spin, by our plane-wave PAW DFT code. That relaxed the cell's atoms again at its volume, to 0.003 eV/Å, and found its force constants by perturbation theory, at 500 eV and Γ. They were interpolated to 4×4×4 wavevectors, with the long-ranged forces of the Born charges. A mode's diffusivity sums its couplings to the others by the heat flux, and we gave that sum's delta function a Gaussian's standard deviation of 1.1 meV, which is four spacings of the lower half of the modes. The modes have Bose–Einstein statistics, and the structure is frozen at every temperature. Anharmonicity, the long free paths of sound waves, any electrons' heat and a film's interfaces are left out.", "known_error": "It usually reads low, and it failed its check on films. For about 55 bulk oxide glasses at room temperature, it gave a median 0.8 of the measured value, and 0.65 to 1.1 for eight in ten. About a quarter of those were measured as diffusivities, which we multiplied by our own heat capacities. For 19 oxide and nitride films the median was 0.8 too, but that range was 0.5 to 1.6, and it predicted the changes between one laboratory's films no better than assuming none. In–Zn and In–Ga–Zn oxides read 0.45 to 0.75, and no oxide of Hf or Zr could be checked. Other temperatures are nearly unchecked, and the cold values can be much lower still, as Si₃N₄'s was at 100 K.", "at_300_k_w_per_m_k": 0.809, "along_x_y_and_z_at_300_k_w_per_m_k": [0.765, 0.84, 0.82], "by_temperature_w_per_m_k": {"100 K": 0.411, "150 K": 0.561, "200 K": 0.671, "250 K": 0.751, "300 K": 0.809, "400 K": 0.882, "500 K": 0.923, "600 K": 0.948}}, "dielectric_response": {"method": "Perturbation theory in r²SCAN+rVV10 by our DFT code, on a shifted 2×2×2 mesh, with the ions' part from the harmonic modes at Γ. One soft mode can dominate that part in a cell.", "known_error": "These weren't themselves checked against measurements. In 356 oxide cells both constants were a median 2% above those of a method in VASP, whose static constant erred by about 25% against measured oxides. That one was 1.6 to 1.8 times too high for five of nine films with much La or Zr, and only 0.4 to 0.6 of the four highest measured constants, those of Nb₂O₅, SrTa₂O₆, LaLuO₃ and a bismuth borate.", "electronic_dielectric_constant": 4.56, "static_dielectric_constant": 21.6, "mean_born_charges_e": {"O": -2.5, "Ta": 6.15, "Y": 4.09}}, "run_times": ["r²SCAN+rVV10 relaxation, perturbation theory with a field and Allen–Feldman sums in our DFT code (99 atoms): 571 s on 16 vCPUs (AMD EPYC)."]}